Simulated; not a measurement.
{"formula": "Nb3TeI7", "space_group": "P3m1", "property": "dielectric response", "method": {"name": "r²SCAN perturbation theory for the field, and r²SCAN+rVV10 finite displacements for the vibrations, at 0 K", "program": "dft", "known_error": "In our tests against measurements, in r²SCAN, electronic permittivities over 5, in transition metals' compounds, were typically 16% too high (12 crystals), and static ones under 20 in those compounds were 13% off (10, mostly measured at room temperature)."}, "notes": ["In our tests on crystals that have gaps under 1.5 eV and no Pb or Bi, the electronic permittivity was up to 40% off.", "The indices and the reflectance, at normal incidence, hold well below the gap and above the vibrations, and the polarisability is by Clausius and Mossotti's relation. A single permittivity is a mean over directions, and the single index and the reflectance follow from the mean electronic permittivity. The principal indices are listed lowest first, and the birefringence is their spread.", "Tensors have x along a and y in the plane of a and b, and a Born tensor is that of the atom at its site's listed position, with a row for each direction of the field. An element's sites are numbered in the structure's order.", "The listed frequencies are harmonic, at Γ and transverse, with each degenerate set given once. Stability away from Γ wasn't calculated.", "The static permittivity is for a cell that keeps its shape, so it leaves out any part from a piezoelectric strain.", "The values leave out spin–orbit coupling."], "caution": "Some of these results are doubtful; see the notes after them.", "values": {"static_permittivity": 9.84, "electronic_permittivity": 8.49, "ionic_permittivity": 1.34, "refractive_index": 2.91, "principal_refractive_indices": [2.685, 3.022, 3.022], "birefringence": 0.337, "reflectance_below_the_gap": 0.239, "electronic_polarisability_Å3_per_formula_unit": 60.3, "static_permittivity_tensor": [[11.0, 0, 0], [0, 11.0, 0], [0, 0, 7.44]], "electronic_permittivity_tensor": [[9.13, 0, 0], [0, 9.13, 0], [0, 0, 7.21]], "born_charges_e": [{"site": "Nb", "mean": 1.78, "tensor": [[2.47, -0.55, 1.34], [-0.55, 1.83, -0.78], [0.39, -0.22, 1.02]]}, {"site": "Te", "mean": 0.17, "tensor": [[0.27, 0, 0], [0, 0.27, 0], [0, 0, -0.03]]}, {"site": "I1", "mean": -0.7, "tensor": [[-0.98, 0, 0], [0, -0.98, 0], [0, 0, -0.15]]}, {"site": "I2", "mean": -1.14, "tensor": [[-1.01, -0.75, 0.07], [-0.75, -1.87, -0.04], [-0.02, 0.01, -0.54]]}, {"site": "I3", "mean": -0.46, "tensor": [[-0.49, 0.03, -0.4], [0.03, -0.46, 0.23], [-0.62, 0.36, -0.42]]}], "infrared_active_frequencies_cm-1": [56, 75, 89, 91, 100, 101, 110, 111, 114, 132, 137, 154, 178, 213, 228, 239, 273], "permittivity_that_each_adds": [0.23, 0.04, 0.02, 0.0, 0.02, 0.07, 0.0, 0.0, 0.04, 0.0, 0.27, 0.0, 0.57, 0.02, 0.04, 0.0, 0.01], "other_optical_frequencies_cm-1": [73, 97, 196], "highest_polar_longitudinal_frequency_cm-1": 274}, "structure": {"cell": {"a": 7.67, "c": 6.949}, "sites": [["Nb", "3d", 0.132, 0.868, 0], ["Te", "1a", 0, 0, 0.2971], ["I", "1b", "1/3", "2/3", 0.7865], ["I", "3d", 0.5012, 0.4988, 0.2229], ["I", "3d", 0.8309, 0.1691, 0.7363]], "relaxed_in": "r²SCAN+rVV10", "starting_structure": "a calculated one from the Materials Project"}, "ground_state": {"method": "r²SCAN+rVV10", "program": "dft", "energy_above_hull_meV_per_atom": 0, "magnetic_order": "none"}, "notes_on_the_results": {"notes": ["The least direct gap is only 0.62 eV in r²SCAN+rVV10, whose gaps are usually too narrow, so the electronic permittivity and the figures that grow with it may be too large. In our tests r²SCAN's ε∞ was 7% above measurement in GaAs, but 29% in Cu₂O, whose band edge has d states.", "Of the 1.34 that the ions add to the mean permittivity, 0.57 comes from the vibration at 178 cm⁻¹ (kinetic energy 71% Nb and 20% I), 0.27 from that at 137 cm⁻¹ (83% I and 11% Te) and 0.23 from that at 56 cm⁻¹ (98% I). The polar vibrations' mean frequency, weighted by what each adds and taken over inverse squares, is 101 cm⁻¹.", "The lowest optical vibration's kinetic energy is 98% I, and the highest one's 65% Nb and 29% Te.", "The remaining notes are on the crystal's structure and ground state.", "At its size, the gap in r²SCAN+rVV10 is typically 20 to 40% too narrow, by our tests, and can be under half the real one."]}, "run_times": {"this_property": ["r²SCAN+rVV10 finite-difference Γ-point phonons with their ground state (11 atoms, 150 k-points): 4.2 min on 16 vCPUs (AMD EPYC).", "r²SCAN DFPT permittivity and Born charges with their ground state (11 atoms, 150 k-points, further k-points of its own for the field's response): 5 s on one H100 GPU.", "Together these used 67 vCPU-minutes and 5 s of an H100."]}}